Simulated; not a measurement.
{"fragment": "AlH(CH3)2", "formula": "AlC2H7", "covered_by": "I*, 8 in the cell, or 5.7 a nm²", "face": "Al₃Ta(110)", "about": "Part of a network of reactions for the thermal atomic layer deposition of Al3Ta on itself. The slab was cut from the crystal at rev-vdW-DF2's lattice (a = 3.846, c = 8.550 Å), and is 8.1 Å thick, with its lowest 57% of atoms held and Al outermost. In rev-vdW-DF2 it had the lowest surface energy of 23 endings of 9 low-index faces that aren't polar, each in its smallest cell, at chemical potentials midway between those of the film's equilibria with its two neighbouring solids. In rev-vdW-DF2's tests of this slab with Cl, CO and an adatom, a finer k-mesh than the energies' moved an energy of adsorption by up to 0.01 eV (0.7%), a wider cell (where the site was the same) by 0.01 eV (0.6%), and more held layers by 0.04 eV (2.3%), where the percentages are of those energies' mean size.", "method": "Plane-wave PAW DFT in our DFT code. rev-vdW-DF2 made the structures and vibrations, from starts that learned potentials proposed, and r²SCAN+rVV10, optB88-vdW and RPBE are single points on those structures. optB88-vdW is close kin to rev-vdW-DF2, so their agreement shows little. RPBE has no dispersion, so it binds large fragments too weakly, to the slab and to each other. A star marks what is adsorbed. Energies are electronic, with no zero-point energy unless they say so. PET-MAD ran with D3 dispersion. The slab is Al66Ta18, with its lowest 48 atoms held, in a cell of 1.40 nm² by 27.5 Å, with a dipole correction. Its k-mesh is 2×2 shifted for structures and 3×3 for energies, which are extrapolated from a Gaussian smearing of 0.2 eV. Each energy had a search for lower electronic states. rev-vdW-DF2's also tested for a magnet, and the other methods have spin only where it found one. In a bond or a structure the slab's atoms are marked (s) and the layer's (l), and z is from the slab's highest atom under the layer alone. Atoms count as bonded within 1.22 times the sum of their covalent radii plus 0.1 Å, and hollows of different stacking aren't told apart. Wavenumbers are with the slab held still, so by the reduced mass the stretch of a bond to one of its atoms is too low, by up to about half where that atom is much the lighter. The layer is held still too, so the stretch of a heavy atom's bond to one of its light atoms can be several times too low. The layer's copies are spectators, and whatever the equation names is added to them. Every structure has that same count, which stay whole on the slab but are arranged anew, and its energy is taken against the layer alone, as its own search arranged it, which needn't be the lowest way. What is added can squeeze the spectators into the rest of a small cell, which can cost more than on a wide face at this coverage. Only a metal atom that is added, bare or in a complex, may bond to spectators, and not if one of its ligands is their like. Any other bond to one counts as another species, and so as another step. Whether such a layer would form, or last at a process's temperature, isn't tested here.", "the_layer_alone_in_rev-vdW-DF2": {"copies_by_their_bonds": {"I to 2 Al": 4, "I to 2 Al and 1 Ta": 2, "I to 1 Al": 2}}, "known_errors": ["Against 9 binding energies of H, O and small molecules on Ru, Rh and Ir, derived from measurements, the mean absolute error was 0.33 eV (29% of the mean size) in rev-vdW-DF2, 0.49 (43%) in r²SCAN+rVV10, 0.33 (29%) in optB88-vdW and 0.29 (25%) in RPBE. In rev-vdW-DF2, all of them were too strong. RPBE's error is mostly that of NH₃ and two alkanes, which it binds too weakly or not at all. In rev-vdW-DF2, 7 differences between them of over 0.2 eV (0.61 on average) were 25% off, and 100% had the right sign. So rev-vdW-DF2 missed our pass mark (0.2 eV and 25%, with differences under 50% off and 85% right in sign). Trends between faces are barely tested. No measured case had a halogen, a precursor or a large ligand, or was on Mo or a compound.", "In all 26 whole reactions that were checked against tabulated enthalpies (of metal halides, carbonyls and RuO₄), all four methods put the way from the gaseous precursor to the film too far uphill, by a mean 1.6 to 1.9 eV a molecule (47% to 57% of the mean size). Their spread doesn't show this error, and how it's shared among the steps is unknown.", "That check is of clean faces. Among spectators only two values were checked, water's binding among O on Ru and CO's barrier to burning among O on Rh (with 0.44 of a layer, against the measured 0.5), and the mean absolute error was 0.18 eV (20% of the mean size) in rev-vdW-DF2, 0.33 (37%) in r²SCAN+rVV10, 0.18 (21%) in optB88-vdW and 0.27 (30%) in RPBE. These are too few for a pass.", "A lower arrangement may exist. A fragment that is no step's reactant has seldom had such a start.", "Of 161 random states and tops on covered faces, a search twice as long from another seed found one lower by over 0.1 eV for 29 (18%), by 1.12 eV at most, and only a higher one for 25. It found one for 1 of the 2 that had none.", "In 14 random cases with no spin in the narrower cells, VASP's r²SCAN+rVV10 gave the saddles' heights over their two ends within 0.008 eV of this program's on average (1.0% of their mean size), and 0.04 eV at worst."], "search": "The learned potential PET-MAD relaxed 56 starts, and then 72 changes to the lowest. The starts brought the free molecule down onto the layer or into a hole in it, or took its poses from the clean face, so a lower form may lie behind a barrier. Some were set aside, as one of the slab's atoms left its site (2 starts); it broke up (2 starts). Another learned potential relaxed the lowest again. DFT relaxed 6 of the proposed structures.", "reaction": "AlH(CH3)2(g) → AlH(CH3)2*", "its_energy_eV": {"covered": {"r²SCAN+rVV10": -1.56, "optB88-vdW": -1.55, "RPBE": -0.45, "signs": "agree"}, "clean": {"rev-vdW-DF2": -1.7, "r²SCAN+rVV10": -1.96, "optB88-vdW": -1.65, "RPBE": -1.01}}, "rise_from_the_clean_face_eV": {"rev-vdW-DF2": 0.28, "r²SCAN+rVV10": 0.4, "optB88-vdW": 0.11, "RPBE": 0.57, "range": "0.46 eV, 135% of their mean size (0.29 eV without RPBE)", "signs": "agree"}, "in_rev-vdW-DF2": {"bonded": "H to 1 Al; Al to a spectator's I", "bonded_on_the_clean_face": "Al to 2 Al and 1 Ta; C to 1 Al; H to 1 Al", "bonds_to_the_slab_Å": {"H10–Al(s)": [1.73]}, "own_bonds_Å": {"Al1–C2": 1.96, "Al1–C6": 1.95, "Al1–H10": 1.73}, "bader_charge_e": -0.06, "bader_charges_e": {"Al1": 2.21, "C2": -0.72, "C6": -0.73}, "work_function_eV": {"the_layer_alone": 5.06, "with_it": 4.97}, "wavenumbers_cm-1": "64 76 93 122 132 150 154 191 204 533 561 599 615 676 695 710 796 1171 1178 1387 1395 1399 1403 1658 2915 2928 2991 2997 2998 3019", "to_the_nearest_spectators_Å": ["Al1–I(l) 2.71", "H9–I(l) 3.06", "H8–I(l) 3.19"], "structure_Å": "Al1 0.00 0.00 3.16; C2 -0.73 1.09 4.61; H3 -0.44 2.15 4.54; H4 -1.83 1.05 4.63; H5 -0.37 0.70 5.58; C6 0.14 -1.95 3.14; H7 0.75 -2.32 3.98; H8 0.61 -2.29 2.20; H9 -0.85 -2.43 3.20; H10 -0.64 0.48 1.63; Al(s) -0.44 0.30 -0.08; I(l) 2.50 0.90 2.63; I(l) -3.32 -4.13 2.59; I(l) 0.64 -5.44 1.64"}, "notes": ["AlH(CH3)2* is bound differently on the clean face (Al to 2 Al and 1 Ta; C to 1 Al; H to 1 Al), so the two faces' values are of unlike states."], "notes_on_the_results": {"doubts": ["In rev-vdW-DF2 1 of 6 starts of AlH(CH3)2* didn't stay as they were. The lowest of those moved an atom of the surface by 2.7 Å, 0.15 eV above the given state."]}, "run_times": ["a search for a fragment's layers with the learned potential PET-MAD (102 atoms): 1,970 s on 16 vCPUs (AMD EPYC).", "anneals by molecular dynamics, and relaxations with a learned potential, and not DFT (92 atoms): 148 s on one shared H100.", "relaxations with a learned potential, and not DFT, 2 runs (92 to 102 atoms): 1 to 2 s each on one shared H100.", "rev-vdW-DF2 relaxation of a slab in our DFT code, 10 runs (92 to 102 atoms): 88 to 660 s each on 16 vCPUs (AMD EPYC, Intel Xeon).", "rev-vdW-DF2 single point on a slab in our DFT code, with a search for lower electronic states, 5 runs (92 to 102 atoms): 44 to 471 s each on 16 vCPUs (AMD EPYC, Intel Xeon).", "a search for a fragment's poses with the learned potential PET-MAD (94 atoms): 1,021 s on 16 vCPUs (Intel Xeon).", "a search for a fragment's poses among spectators with the learned potential PET-MAD (102 atoms): 910 s on 16 vCPUs (AMD EPYC).", "r²SCAN+rVV10 single point on a slab in our DFT code, with a search for lower electronic states, 3 runs (92 to 102 atoms): 188 to 334 s each on 16 vCPUs (AMD EPYC, Intel Xeon).", "optB88-vdW single point on a slab in our DFT code, with a search for lower electronic states, 3 runs (92 to 102 atoms): 113 to 291 s each on 16 vCPUs (Intel Xeon).", "RPBE single point on a slab in our DFT code, with a search for lower electronic states, 3 runs (92 to 102 atoms): 43 to 205 s each on 16 vCPUs (AMD EPYC, Intel Xeon).", "rev-vdW-DF2 force constants of an adsorbate by finite differences in our DFT code, 2 runs (102 atoms): 520 to 1,748 s each on 16 vCPUs (AMD EPYC, Intel Xeon).", "rev-vdW-DF2 relaxation with a molecule's height held in our DFT code, with the learned potential PET-MAD choosing the steps (102 atoms): 439 s on 16 vCPUs (Intel Xeon)."]}